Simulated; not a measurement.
{"formula": "KSi2P3", "space_group": "C2/c", "property": "relaxed structure and ground state", "method": {"name": "B3LYP", "program": "dft", "in_general": "The crystal is relaxed with density functional theory in a plane-wave PAW code, using B3LYP, a hybrid functional that was fitted to molecules, with a fifth of exact exchange, with spin. DFT starts from a learned potential's guess (PET-MAD or PET-OMat) where that lies near the starting structure, and from the starting structure too where the guess goes far. A few collinear magnetic orders are tried wherever a moment survives, and the relaxation keeps the starting symmetry unless such an order lowers it. All this is at 0 K, for perfectly ordered crystals, without zero-point energy, spin–orbit coupling, a Hubbard U or long-range dispersion forces. Here r²SCAN relaxes each crystal first and searches its magnetic orders. B3LYP then relaxes it again on a coarser k-mesh, and its energy is corrected to the usual mesh by the change that r²SCAN shows between the two. In HSE06, where we tested it, that leaves an error of about 2 meV per atom in an insulator, and up to 20 in a metal. Where both functionals give a crystal no moments and a gap of over 0.15 eV, and r²SCAN shows that the coarser mesh displaces its structure, that is corrected in the same way."}, "values": {"volume_Å3_per_atom": 23.58, "density_g_per_cm3": 2.21, "formation_energy_eV_per_atom": -0.427, "band_gap_eV": 2.25, "least_direct_gap_eV": 2.33, "magnetic_order": "none"}, "structure": {"cell": {"a": 10.302, "b": 10.302, "c": 21.483, "beta": 96.88}, "sites": [["K", "8f", 0.0787, 0.1878, 0.066], ["K", "8f", 0.1707, 0.4373, 0.4339], ["Si", "4e", 0, 0.0601, 0.25], ["Si", "4e", 0, 0.565, 0.25], ["Si", "8f", 0.0308, 0.1875, 0.873], ["Si", "8f", 0.2194, 0.4375, 0.6276], ["Si", "8f", 0.2475, 0.1875, 0.75], ["P", "8f", 0.0793, 0.3129, 0.5657], ["P", "8f", 0.1034, 0.4319, 0.1861], ["P", "8f", 0.1146, 0.0565, 0.6844], ["P", "8f", 0.1354, 0.1931, 0.314], ["P", "8f", 0.1474, 0.3184, 0.8156], ["P", "8f", 0.1715, 0.0621, 0.9343]], "relaxed_in": "B3LYP", "starting_structure": "a measured one from the Crystallography Open Database", "before_relaxation": {"space_group": "C2/c", "cell": {"a": 10.133, "b": 10.138, "c": 21.118, "beta": 96.88}, "sites": [["K", "8f", 0.079, 0.1879, 0.067], ["K", "8f", 0.1706, 0.4373, 0.433], ["Si", "4e", 0, 0.061, 0.25], ["Si", "4e", 0, 0.564, 0.25], ["Si", "8f", 0.031, 0.1875, 0.8736], ["Si", "8f", 0.2192, 0.4375, 0.6266], ["Si", "8f", 0.2484, 0.1877, 0.75], ["P", "8f", 0.0787, 0.3125, 0.5639], ["P", "8f", 0.1013, 0.4301, 0.1847], ["P", "8f", 0.1156, 0.0556, 0.6838], ["P", "8f", 0.134, 0.1953, 0.3153], ["P", "8f", 0.1488, 0.3195, 0.8164], ["P", "8f", 0.1718, 0.0623, 0.9361]]}}, "measured": ["Measured at an unlisted temperature: a = 10.133 Å, b = 10.138 Å, c = 21.118 Å and β = 96.88° (Feng et al., Journal of Solid State Chemistry, 2013; COD 1562574). The relaxed volume is 5.1% larger. In the measured cell, the relaxed fractional coordinates put every atom within 0.04 Å of its measured place."], "notes_on_the_results": {"notes": ["Relaxed KSi₂P₃: space group C2/c, 48 atoms in the primitive cell, 23.58 Å³ per atom, 2.21 g/cm³", "Neighbours: K1 and K2 have 8 P at 3.35 to 3.64 Å and 2 K at 3.64 to 3.65 Å. Si1, Si2 and Si5 have 4 P at 2.28 to 2.29 Å [SiP₄ tetrahedron, angles 105 to 117°]. Si3 and Si4 have 4 P at 2.25 to 2.27 Å [SiP₄ tetrahedron, angles 108 to 115°]. P1 and P6 have 2 Si at 2.25 Å (108° apart) and 4 K at 3.35 to 3.64 Å. P2, P3, P4 and P5 have 3 Si at 2.27 to 2.29 Å and 2 K at 3.56 to 3.59 Å. The shortest Si–Si distance is 3.61 Å.", "Formation energy: −0.427 eV per atom, from bcc K (space group Im-3m), Si (space group Fd-3m) and black P (space group Cmce; measured enthalpies usually start from red P or else from white P, which lies higher).", "Magnetism: no moments.", "r²SCAN had relaxed the crystal to 22.62 Å³ per atom.", "Band gap (B3LYP): 2.25 eV, indirect, from a point near k = (0.27, 0.27, 0) to Γ. At their nearest, the two edges' k-points lie 0.23 Å⁻¹ apart. The least direct gap is 2.33 eV, at a point near k = (0.01, 0.04, −0.06). On this structure r²SCAN's gap is 1.23 eV, and its least direct gap is 1.33 eV. Here k is in the reciprocal axes of the conventional cell."]}, "run_times": {"this_calculation": ["The learned potential PET-MAD, first guess at the structure, which DFT may not use (48 atoms): 13 s on 4 vCPUs (AMD EPYC).", "r²SCAN single point, 4 runs (48 atoms): from 6 s (9 k-points) to 64 s (64 k-points) on 16 vCPUs (AMD EPYC), summing to 1.8 min.", "r²SCAN relaxation (48 atoms, 15 k-points, 5 steps): 17 s on 16 vCPUs (AMD EPYC).", "B3LYP relaxation (48 atoms, 9 k-points, 6 steps): 2.4 min on 32 vCPUs (AMD EPYC).", "r²SCAN single point with band energies, 6 runs (48 atoms, 15 k-points): from 9 s (bands at 10 k-points) to 31 s (bands at 25 k-points) on 16 vCPUs (AMD EPYC), summing to 1.9 min.", "B3LYP single point with band energies (48 atoms, 9 k-points, bands at 2 k-points): 77 s on 32 vCPUs (AMD EPYC).", "Together these used 3.0 vCPU-hours."]}}